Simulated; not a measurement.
{"formula": "In4SnS8", "space_group": "R3m", "property": "effective masses", "method": {"name": "r²SCAN without spin–orbit coupling or phonons, as the bare bands' conductivity masses, averaged over each edge's carriers at 300 K", "program": "The DFT code and BoltzTraP2 26.3.1", "known_error": "In our tests against HSE06 with spin–orbit coupling, r²SCAN's mean masses were 8% off for the electrons of 12 semiconductors and 13% off for the holes of nine, which were mostly too light."}, "notes": ["A carrier's mass is the harmonic mean over directions.", "The distance to the next band is the least at one k-point, among the states within 0.1 eV of the edge.", "Coordinates of k are in the reciprocal axes of the conventional cell."], "caution": "Some of these results are doubtful; see the notes after them.", "structure": {"cell": {"a": 7.594, "c": 18.581}, "sites": [["In", "3a", 0, 0, 0], ["In", "9b", 0.1541, 0.8459, 0.4657], ["Sn", "3a", 0, 0, 0.6203], ["S", "3a", 0, 0, 0.3831], ["S", "3a", 0, 0, 0.8668], ["S", "9b", 0.1543, 0.8457, 0.7147], ["S", "9b", 0.1715, 0.8285, 0.2159]], "relaxed_in": "r²SCAN", "starting_structure": "a calculated one from the Materials Project"}, "values": {"electron_mass_mₑ": 0.17, "electron_masses_by_direction_mₑ": {"in the ab plane": 0.16, "along c": 0.2}, "electron_density_of_states_mass_mₑ": 0.16, "effective_density_of_conduction_states_at_300_K_per_cm3": 1.6e+18, "conduction_bottom_at": "Γ", "distance_to_the_next_conduction_band_eV": 0.69, "hole_mass_mₑ": 2.5, "hole_masses_by_direction_mₑ": {"in the ab plane": 3.5, "along c": 1.6}, "hole_density_of_states_mass_mₑ": 12, "effective_density_of_valence_states_at_300_K_per_cm3": 9.9e+20, "valence_top_at": "near k = (0.2, 0, 0.2)", "distance_to_the_next_valence_band_eV": 0.01}, "ground_state": {"method": "r²SCAN", "program": "dft", "energy_above_hull_meV_per_atom": 19, "magnetic_order": "none"}, "notes_on_the_results": {"notes": ["HSE06 puts the valence top near k = (0.25, 0.25, 0), so the holes' masses may differ from these.", "The remaining notes are on the crystal's structure and ground state.", "At its size, the gap in r²SCAN is typically 20 to 40% too narrow, by our tests, and can be under half the real one."]}, "run_times": {"this_property": ["r²SCAN single point with band energies, 2 runs (13 atoms, 4×4×4 k-mesh): 13 s (bands at 1 k-point) and 22 s (bands at 32 k-points) on 4 vCPUs (AMD EPYC).", "r²SCAN single point with band energies, 5 runs (13 atoms, 4×4×4 k-mesh): from 16 s (bands at 117 k-points) to 27 s (bands at 320 k-points) on 16 vCPUs (AMD EPYC), summing to 1.7 min.", "BoltzTraP2, band interpolation and Boltzmann transport (13 atoms, 7 bands, 565 irreducible k-points): 22 s on 4 vCPUs (AMD EPYC).", "Together these used 31 vCPU-minutes."]}}